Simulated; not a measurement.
{"formula": "CoGaAlO4", "space_group": "P4_1", "property": "band gap and magnetic moments under pressure", "method": {"name": "r²SCAN+U (U = 2.3 eV on Co), from cells of slightly less and more volume with the shape and atoms relaxed, at 0 K", "program": "dft", "known_error": "In our tests of r²SCAN on nine mostly stiff crystals without moments, the gap's dE/d ln V was on average 1.0 eV from the measured one and its dE/dP 7 meV per GPa, though a soft crystal's error per GPa can be many times that, and those tests say nothing of a magnet's slopes."}, "notes": ["The remaining notes are on the crystal's structure and ground state.", "In our tests on oxides, the gap in r²SCAN with a U missed measured ones by 0.5 eV on average, and was about as often too wide as too narrow.", "r²SCAN+U can choose the wrong magnetic order, or give one to a crystal that really has none.", "With a U, an order of the d orbitals can distort a crystal far more than it really does."], "structure": {"cell": {"a": 5.818, "c": 8.104}, "sites": [["Co", "4a", 0.0002, 0.245, 0], ["Ga", "4a", 0.2566, 0.7427, 0.1243], ["Al", "4a", 0.2481, 0.4994, 0.7489], ["O", "4a", 0.0152, 0.7271, 0.7549], ["O", "4a", 0.0178, 0.268, 0.7424], ["O", "4a", 0.2674, 0.4845, 0.9842], ["O", "4a", 0.2697, 0.5138, 0.5149]], "relaxed_in": "r²SCAN+U (U = 2.3 eV on Co)", "starting_structure": "a calculated one from the Open Quantum Materials Database"}, "values": {"gap_slope_with_pressure_meV_per_GPa": 25.9, "gap_slope_with_log_volume_eV": -5.55, "least_direct_gap_slope_with_log_volume_eV": -5.53, "log_moment_slope_with_log_volume": 0.01, "hydrostatic_bulk_modulus_GPa": 215}, "ground_state": {"method": "r²SCAN+U", "program": "dft", "energy_above_hull_meV_per_atom": 6, "band_gap_eV": 2.89, "magnetic_order": "antiferromagnetic"}, "notes_on_the_results": {"notes": ["With 2% less and more volume (steps of 0.02 in ln V), and the shape and atoms relaxed, in the same magnetic order, the pressure changes by +4.47 and −4.11 GPa, which is a bulk modulus of 215 GPa. Each 1% of volume changes a by 0.32% and c by 0.37%.", "The r²SCAN+U gap changes by +113 meV when squeezed and by −109 meV when stretched, so dE/d ln V is −5.55 eV and dE/dP is 25.9 meV per GPa.", "The gap stays direct, so the least direct gap has nearly the same slope.", "The integral of the spin density's size, which is 0.43 μB per atom, changes by −0.02% when squeezed and by +0.02% when stretched, so d ln m/d ln V is 0.01.", "The remaining notes are on the crystal's structure and ground state.", "The crystal's structure is within 0.1 Å of space group P4_122.", "The crystal's relaxation began in space group P4_122 with 28 atoms in the primitive cell, and didn't keep that symmetry."]}, "run_times": {"this_property": ["r²SCAN+U relaxation in a fixed cell, 5 runs (56 atoms, 96 k-points, spin-polarised): from 74 s (2 steps) to 2.3 min (4 steps) on 16 vCPUs (AMD EPYC), summing to 8.6 min.", "r²SCAN+U single point with band energies, 3 runs (56 atoms, 96 k-points, bands at 29 k-points, spin-polarised): 68 to 87 s each on 16 vCPUs (AMD EPYC), summing to 3.8 min.", "Together these used 3.3 vCPU-hours."]}}